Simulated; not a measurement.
{"material": "amorphous Al₂Si₂O₇ on 4H-SiC", "family": "amorphous insulators on GaN and silicon carbide", "design": {"channel": "4H-SiC", "host": "Al", "guest": "Si", "share": 0.5, "nitrogen": 0}, "what": "band alignment of amorphous Al₂Si₂O₇ on 4H-SiC(0001)", "method": "The line-up is the mean of 10 stacks in r²SCAN, and the insulator's edges are the median of 6 vibrating cells in dielectric-dependent PBE0. All were quenched with the learned potential PET-MAD. The channel's edges are HSE06's, with spin–orbit coupling. The code is our DFT code, but for the channel's lattice and spin–orbit shift and the permittivity, which are VASP's. The interfaces are abrupt, with no interlayer. A stack has a gap if r²SCAN gives it over 0.3 eV at its one k-point. The others are averaged in, and the barriers are unsound if they are the majority. The optical permittivity is from r²SCAN in VASP.", "check_against_measurements": {"summary": "Barriers for holes were compared with 18 photoemission values from three groups, mostly of simple oxides on GaN. A change of insulator within one group's values was 0.63 eV off, against 1.03 eV for predicting no change, but among the metal oxides alone it was hardly better than predicting no change. Barriers for electrons failed the same check (1.6 eV off, no better than no change), and oxynitrides, the interface's own dipole and the other properties are unchecked.", "properties": {"barrier for holes": {"bar": "missed, with an error in a change of 0.63 eV, where 0.5 was allowed and predicting no change gives 1.03", "least_change_taken_as_resolved": "0.65 eV"}}, "failed": {"barrier for electrons": "an error in a change of 1.63 eV, against a bar of 0.50 and 1.60 for predicting no change"}}, "known_limit": "Against 12 measured cases on GaN and SiC, ten of this method's conduction edges were within about 0.8 eV, as often high as low. MgO's was about 3 eV too low, and that of an oxide of Al and Ti 1.5 eV too high. So a change in the barrier for electrons between insulators was no better than predicting none.", "caveats": ["By our own rule, a cell is partly crystallised if its cations' strongest Bragg peak is over half a perfect crystal's. Glassy ones have 0.15 to 0.4 of it, and some lie between.", "The hybrid's gaps of these glasses can miss those of real films by about 2 eV either way. Silica's is 9.9 eV against a measured 8.9 (Afanas'ev and Stesmans, 2000), and MgO's barriers on GaN are 2.3 eV for holes and 0.1 for electrons, against a measured 1.2 and 2.8 (Supardan and colleagues, 2019)."], "against_photoemission": "This very pair wasn't compared. In the check's Al₂O₃ on 4H-SiC, the insulator's conduction edge over the channel's valence edge is 0.82 eV below one group's measured value, and the barrier for holes is 0.71 eV above one group's measured value. In the check's Al₂Hf₂O₇ on 4H-SiC, the insulator's conduction edge over the channel's valence edge is 0.24 eV below one group's measured value, and the barrier for holes is 1.01 eV above one group's measured value. In the check's SiO₂ on 4H-SiC, the insulator's conduction edge over the channel's valence edge is 0.13 eV above one group's measured value, and the barrier for holes is 0.88 eV above one group's measured value. This design may miss by another amount.", "percent_of_stacks_with_a_gap": 100.0, "channel_gap_ev": 3.137, "values": {"electron_barrier_ev": 1.873, "hole_barrier_ev": 3.545, "insulator_gap_ev": 8.555, "density_g_cm3": 2.375, "optical_permittivity": 2.264}, "standard_errors_of_sampling": {"electron_barrier_ev": 0.206, "hole_barrier_ev": 0.21, "insulator_gap_ev": 0.087, "density_g_cm3": 0.045, "optical_permittivity": 0.028}, "partly_crystallised_but_counted_with_the_rest": {"stacks": "0 of 10", "cells_of_the_glass": "0 of 6"}, "definitions": "The barrier for holes is the channel's valence edge less the insulator's, and that for electrons is the insulator's conduction edge less the channel's. By our own rule, the glass's valence edge passes over one filled level for every 20 anions, which in oxides usually puts it 0.2 to 0.7 eV under the highest, and with nitrogen can put it further. Its conduction edge passes over up to as many empty levels that are spread over fewer than ten atoms.", "run_times": ["r²SCAN and HSE06 on the channel's crystal in our DFT code (8 atoms): 8 s on 16 vCPUs (Intel Xeon).", "melt, quench and vibrations of the glass with PET-MAD, 6 runs (121 atoms): 1,973 to 2,787 s each on 4 vCPUs (AMD EPYC).", "r²SCAN relaxation of the glass in our DFT code, 6 runs (121 atoms): 88 to 274 s each on 16 vCPUs (AMD EPYC).", "levels of the glass in our DFT code, once with HSE06 and twice with dielectric-dependent PBE0, 6 runs (121 atoms): 221 to 248 s each on 16 vCPUs (AMD EPYC).", "melt and quench of the insulator on the channel with PET-MAD, 10 runs (290 atoms): 1,175 to 1,760 s each on 16 vCPUs (AMD EPYC).", "r²SCAN relaxation of the stack in our DFT code, 10 runs (386 atoms): 161 to 604 s each on 16 vCPUs (AMD EPYC, Intel Xeon)."]}